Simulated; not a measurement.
{"material": "Al0.67Sc0.33N with B on 16.7% of the cation sites, stress-free", "series": ["Wurtzites with 8 B on cation sites, in a cell of 48 formula units, stress-free: the host changes", "Al0.67Sc0.33N with n B on cation sites, in a cell of 48 formula units, stress-free: the number n changes", "Al0.67Sc0.33N with 8 X on cation sites, in a cell of 48 formula units, stress-free: the element X changes"], "method": "Plane-wave PAW DFT in our DFT code, with static nuclei, in a neutral periodic cell of 48 formula units, Al24Sc16B8N48. Structures were searched with the learned potential PET-MAD, which also proposed the steps, and relaxed on r²SCAN+rVV10's forces at the k-point (¼, ¼, ¼). Values in r²SCAN, PBEsol and LDA are each relaxed again in that functional, on its own lattice, and HSE06's are single points on the r²SCAN+rVV10 structures. Energies, gaps and charges are taken on four k-points that include Γ, after a search for lower electronic states, which also tries spin in the main method, and in the others if the gap is narrow. A gap is between the last filled and the first empty level there, a defect's included. The smooth cutoff is centred at 570 eV, or 510 eV in HSE06. The cell's size and c/a are free, and it keeps its hexagonal or cubic shape. The cations are in one fixed quasi-random arrangement. Coordinations are Hoppe's effective ones, with their weighted bond lengths. The layered structure is the wurtzite's own cell, relaxed with each column's mean buckling held at zero, so it needn't be a minimum. Rock salt and zinc blende have a quasi-random arrangement of their own. Two cells' levels are lined up by the mean electrostatic potential at their N atoms. There is no vibrational, surface or interface energy.", "known_errors": ["The checks against measurements give mean differences, for r²SCAN+rVV10 unless another method is named. Our marks were set beforehand. A value's is in brackets, and changes between compositions or stresses have to be within 50% of their size, with 80% going the right way.", "The lattice constant a, against AlScN and GaScN films: 0.8% off on 13 values (mark 1%); the changes are 31% off; 9 of 9 go the right way. This met our marks.", "The ratio c/a, against AlScN, AlBN, GaScN and ZnMgO films: 0.9% off on 20 values (mark 1.5%); the changes are 33% off; 12 of 12 go the right way. This met our marks.", "The HSE06 gap, against AlScN, AlBN, AlYN and ZnMgO films: 12% off on 13 values (mark 10%); the changes are 39% off; 7 of 8 go the right way. This missed our marks.", "The dopant's share past which rock salt is lower than wurtzite, against where it first appears in films: 33% off on 4 values (mark 25%). This missed our marks. It's 49% against 35 to 40% in AlScN, 37% against 58% in ZnMgO, and 19% against 30% in AlCrN.", "Other dopants weren't checked, nor the effects of vacancies or strain.", "VASP's r²SCAN+rVV10 differs by 1% on 7 energies (of 339 meV per formula unit on average).", "In undoped crystals, on 33 energies (of 350 meV per formula unit on average), the differences from the RPA are 3% for r²SCAN+rVV10, 5% for r²SCAN, 9% for PBEsol, 6% for LDA and 4% for HSE06.", "A doped cell's stress-free phases are searched twice, the second time harder. So a lower form may remain.", "Another quasi-random arrangement of the dopants changed 36 energies between phases by 5% on average, and 27 meV per formula unit at most."], "doubts": ["Some of these results are doubtful; see the notes after them."], "energy_over_the_wurtzite_phase_meV_per_formula_unit": {"layered hexagonal (held flat)": {"r²SCAN+rVV10": 188.5, "r²SCAN": 190.4, "PBEsol": 165.3, "LDA": 167.7, "HSE06": 193.7, "methods_agree_on_the_sign": "yes"}, "rock salt": {"r²SCAN+rVV10": 121.0, "PBEsol": 77.6, "LDA": 65.2, "HSE06": 128.8, "methods_agree_on_the_sign": "yes among these, but there is no value in r²SCAN"}, "zinc blende": {"r²SCAN+rVV10": 122.7, "r²SCAN": 119.4, "PBEsol": 121.7, "LDA": 128.4, "HSE06": 126.7, "methods_agree_on_the_sign": "yes"}}, "lowest_of_these": {"r²SCAN+rVV10": "wurtzite", "r²SCAN": "wurtzite", "PBEsol": "wurtzite", "LDA": "wurtzite", "HSE06": "wurtzite"}, "changes": {"from": "AlN with Sc on 33.3% of the cation sites, stress-free", "the layered hexagonal (held flat) phase's energy over the wurtzite phase's, in meV per formula unit": {"r²SCAN+rVV10": 112.9, "r²SCAN": 104.1, "PBEsol": 124.6, "LDA": 136.7, "HSE06": 119.6, "methods_agree_on_the_sign": "yes"}, "the rock salt phase's energy over the wurtzite phase's, in meV per formula unit": {"r²SCAN+rVV10": 19.1, "PBEsol": 51.2, "LDA": 61.9, "HSE06": 19.8, "methods_agree_on_the_sign": "yes among these, but there is no value in r²SCAN"}, "the zinc blende phase's energy over the wurtzite phase's, in meV per formula unit": {"r²SCAN+rVV10": 19.1, "r²SCAN": 17.3, "PBEsol": 22.8, "LDA": 25.2, "HSE06": 19.8, "methods_agree_on_the_sign": "yes"}, "the wurtzite phase's gap, in eV": {"r²SCAN+rVV10": -1.17, "r²SCAN": -1.24, "PBEsol": -0.97, "LDA": -0.94, "HSE06": -1.19, "methods_agree_on_the_sign": "yes"}, "the wurtzite phase's last filled and first empty levels, in eV": {"HSE06": [0.81, -0.37]}}, "phases": {"wurtzite": {"search": "PET-MAD relaxed 51 starts, of which 51 kept this phase, and r²SCAN+rVV10 refined 2.", "r²SCAN+rVV10": {"a_A": 3.218, "c_A": 4.843, "c_over_a": 1.505, "mean_u": 0.4084, "least_and_most_buckling_of_a_column_A": [-0.1, 0.75], "volume_per_cation_site_A3": 21.72, "by_element": {"Al": {"coordination": 4.0, "bond_A": 1.898, "bader_charge_e": 2.49}, "Sc": {"coordination": 4.1, "bond_A": 2.094, "bader_charge_e": 1.89}, "B": {"coordination": 3.1, "bond_A": 1.538, "bader_charge_e": 2.23}, "N": {"coordination": 2.8, "bond_A": 1.782, "bader_charge_e": -2.25}}}, "r²SCAN": {"a_A": 3.221, "c_A": 4.864}, "PBEsol": {"a_A": 3.222, "c_A": 4.819}, "LDA": {"a_A": 3.199, "c_A": 4.766}, "gap_eV": {"r²SCAN+rVV10": 2.53, "r²SCAN": 2.51, "PBEsol": 2.22, "LDA": 2.2, "HSE06": 3.39}}, "layered hexagonal (held flat)": {"r²SCAN+rVV10": {"a_A": 3.292, "c_A": 4.618, "c_over_a": 1.403, "mean_u": 0.5, "least_and_most_buckling_of_a_column_A": [0.0, 0.0], "volume_per_cation_site_A3": 21.67, "by_element": {"Al": {"coordination": 3.8, "bond_A": 1.91, "bader_charge_e": 2.5}, "Sc": {"coordination": 4.4, "bond_A": 2.105, "bader_charge_e": 1.89}, "B": {"coordination": 2.5, "bond_A": 1.443, "bader_charge_e": 2.23}, "N": {"coordination": 2.7, "bond_A": 1.761, "bader_charge_e": -2.25}}}, "r²SCAN": {"a_A": 3.294, "c_A": 4.646}, "PBEsol": {"a_A": 3.296, "c_A": 4.558}, "LDA": {"a_A": 3.272, "c_A": 4.498}, "gap_eV": {"r²SCAN+rVV10": 1.57, "r²SCAN": 1.6, "PBEsol": 1.19, "LDA": 1.11, "HSE06": 2.38}, "last_filled_and_first_empty_levels'_shifts_from_the_wurtzite_phase_eV": {"HSE06": [0.75, -0.26]}}, "rock salt": {"search": "PET-MAD relaxed 51 starts, of which 51 kept this phase, and r²SCAN+rVV10 refined 2.", "r²SCAN+rVV10": {"a_A": 4.249, "volume_per_cation_site_A3": 19.17, "by_element": {"Al": {"coordination": 5.1, "bond_A": 2.019, "bader_charge_e": 2.52}, "Sc": {"coordination": 5.5, "bond_A": 2.176, "bader_charge_e": 1.9}, "B": {"coordination": 3.0, "bond_A": 1.486, "bader_charge_e": 2.25}, "N": {"coordination": 3.3, "bond_A": 1.811, "bader_charge_e": -2.27}}}, "PBEsol": {"a_A": 4.239}, "LDA": {"a_A": 4.202}, "gap_eV": {"r²SCAN+rVV10": 1.95, "PBEsol": 1.55, "LDA": 1.51, "HSE06": 2.73}, "last_filled_and_first_empty_levels'_shifts_from_the_wurtzite_phase_eV": {"HSE06": [0.5, -0.16]}}, "zinc blende": {"search": "PET-MAD relaxed 75 starts, of which 75 kept this phase, and r²SCAN+rVV10 refined 7.", "r²SCAN+rVV10": {"a_A": 4.457, "volume_per_cation_site_A3": 22.13, "by_element": {"Al": {"coordination": 3.9, "bond_A": 1.898, "bader_charge_e": 2.48}, "Sc": {"coordination": 4.0, "bond_A": 2.089, "bader_charge_e": 1.88}, "B": {"coordination": 3.0, "bond_A": 1.512, "bader_charge_e": 2.23}, "N": {"coordination": 2.7, "bond_A": 1.761, "bader_charge_e": -2.24}}}, "r²SCAN": {"a_A": 4.466}, "PBEsol": {"a_A": 4.456}, "LDA": {"a_A": 4.417}, "gap_eV": {"r²SCAN+rVV10": 2.01, "r²SCAN": 2.01, "PBEsol": 1.64, "LDA": 1.64, "HSE06": 2.74}, "last_filled_and_first_empty_levels'_shifts_from_the_wurtzite_phase_eV": {"HSE06": [0.33, -0.31]}}}, "r²SCAN+rVV10_structure_of_the_wurtzite_phase": {"cell_A": [[9.654, 0.0, 0.0], [0.0, 11.148, 0.0], [0.0, 0.0, 9.687]], "fractional_positions": {"Al": "0.0003 0.0161 0.0013; 0.1726 0.2464 0.0094; 0.0046 0.1712 0.2598; 0.9939 0.0235 0.5114; 0.9902 0.1914 0.7538; 0.1570 0.9278 0.2574; 0.9855 0.4948 0.5211; 0.9969 0.6646 0.7268; 0.1641 0.9285 0.7541; 0.3392 0.1677 0.2755; 0.5143 0.4113 0.2560; 0.5174 0.2514 0.5038; 0.3435 0.5001 0.0212; 0.5120 0.7368 0.9978; 0.5284 0.9160 0.2668; 0.5280 0.7403 0.5208; 0.5151 0.9013 0.7464; 0.8272 0.2484 0.9984; 0.6764 0.1651 0.2688; 0.8288 0.2659 0.5095; 0.6724 0.1624 0.7351; 0.8441 0.9242 0.2720; 0.6818 0.4975 0.5179; 0.8433 0.9183 0.7364", "Sc": "0.1541 0.4210 0.2230; 0.9999 0.4880 0.9416; 0.1554 0.7554 0.9980; 0.1373 0.7569 0.4860; 0.3454 0.0012 0.9963; 0.5043 0.2543 0.9897; 0.3500 0.9882 0.4873; 0.3217 0.1732 0.7098; 0.4979 0.4270 0.7420; 0.3438 0.6826 0.2463; 0.3256 0.4911 0.4732; 0.3233 0.6626 0.7424; 0.6801 0.9949 0.9997; 0.8362 0.4252 0.2355; 0.8315 0.7463 0.9773; 0.6991 0.6658 0.2576", "B": "0.1029 0.2848 0.5173; 0.1588 0.4206 0.7008; 0.9961 0.6857 0.2110; 0.6879 0.9584 0.5254; 0.7774 0.4027 0.7821; 0.6502 0.4990 0.0008; 0.8154 0.6945 0.5603; 0.6689 0.6496 0.7749", "N": "0.9982 0.0106 0.2004; 0.1745 0.2300 0.2023; 0.0039 0.1918 0.4602; 0.1301 0.4005 0.4449; 0.0041 0.0233 0.7021; 0.1345 0.2848 0.6689; 0.0009 0.1843 0.9453; 0.1829 0.4123 0.9998; 0.9872 0.5537 0.1933; 0.1361 0.7529 0.2264; 0.9561 0.6599 0.5229; 0.1439 0.9351 0.4488; 0.0336 0.4930 0.7157; 0.1525 0.7670 0.7080; 0.9998 0.6637 0.9199; 0.1593 0.9341 0.9506; 0.3470 0.9900 0.2316; 0.5060 0.2456 0.2108; 0.3535 0.1696 0.4699; 0.5221 0.4194 0.4583; 0.3446 0.9808 0.7051; 0.5133 0.2507 0.7026; 0.3237 0.1735 0.9300; 0.5097 0.4379 0.9564; 0.3481 0.4977 0.2296; 0.5299 0.7606 0.1938; 0.3474 0.6832 0.4681; 0.5552 0.9034 0.4657; 0.2968 0.4767 0.6905; 0.5322 0.7189 0.7146; 0.3392 0.6627 0.9749; 0.5152 0.8944 0.9371; 0.6804 0.0030 0.2111; 0.8395 0.2429 0.1918; 0.6796 0.1809 0.4577; 0.8325 0.4222 0.4479; 0.6749 0.9917 0.6803; 0.8213 0.2805 0.7092; 0.6783 0.1628 0.9297; 0.7870 0.4118 0.9355; 0.6562 0.4986 0.1655; 0.8710 0.7642 0.1975; 0.6933 0.6613 0.4743; 0.8267 0.9437 0.4668; 0.6986 0.5030 0.7109; 0.8051 0.7330 0.7114; 0.6594 0.6339 0.9358; 0.8571 0.9230 0.9283"}}, "notes_on_the_results": {"doubts": ["In r²SCAN, the rock salt phase distorted past our own limit of 0.40 Å rms. It ended 0.41 Å rms from that lattice's sites."]}, "run_times": ["one phase's search with PET-MAD, and its r²SCAN+rVV10 relaxations in our DFT code, 6 runs (96 atoms): 141 to 515 s each on 8 vCPUs (AMD EPYC).", "one route's r²SCAN+rVV10 relaxations and elastic bands in our DFT code, with starts and steps from PET-MAD (96 atoms): 898 s on 8 vCPUs (AMD EPYC).", "r²SCAN+rVV10 single points in our DFT code, with a search for lower electronic states and Bader charges (96 atoms): 468 s on 16 vCPUs (AMD EPYC).", "the phases, bands and saddle relaxed again in r²SCAN, in our DFT code, with steps from PET-MAD (96 atoms): 700 s on 8 vCPUs (AMD EPYC).", "r²SCAN single points in our DFT code, with a search for lower electronic states (96 atoms): 188 s on 16 vCPUs (AMD EPYC).", "the phases, bands and saddle relaxed again in PBEsol, in our DFT code, with steps from PET-MAD (96 atoms): 782 s on 8 vCPUs (AMD EPYC).", "PBEsol single points in our DFT code, with a search for lower electronic states (96 atoms): 58 s on 16 vCPUs (AMD EPYC).", "the phases, bands and saddle relaxed again in LDA, in our DFT code, with steps from PET-MAD (96 atoms): 986 s on 8 vCPUs (AMD EPYC).", "LDA single points in our DFT code, with a search for lower electronic states (96 atoms): 51 s on 16 vCPUs (AMD EPYC).", "HSE06 single points in our DFT code, with a search for lower electronic states (96 atoms): 52 s on one H200."]}